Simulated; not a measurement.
{"material": "amorphous SiO₂/largely crystalline HfO₂ with an oxide layer of 75% Lu and 25% Sn", "family": "dipole layers between amorphous silica and largely crystalline hafnia", "design": {"dopant": "Sn", "codopant": "Lu", "share": 75}, "added_cations_1e14_per_cm2": {"Lu": 5.44, "Sn": 1.81}, "method": "Learned potentials made this structure. NEP89 quenched the two films, and PET-MAD relaxed them, and then, with every mass set to 25 u, melted the middle of the stack at 5000 K, held it at 3200 K for 4.5 ps, cooled it to 1400 K in 9 ps and then to 100 K, and relaxed it. r²SCAN at 500 eV (PAW, Γ point, dipole correction) then relaxed it for up to 12 steps, towards 0.12 eV/Å. Atoms tagged 0 stayed where the potentials put them, and those tagged 2 moved as one body. The undoped stacks' and crystalline oxides' values were calculated beforehand in the DFT code, with the same PAW files. A threshold shift is the vacuum step of a blank, which is the same stack with a layer of HfO₂, less this stack's.", "check_against_measurements": "This method missed its check: for six elements, differences between mean shifts were 0.32 V off, where 0.25 was allowed and predicting no change gives 0.44. That supports a large change's direction, and not its size. The other quantities are unchecked. No measured shift was compared for Lu. No measured shift was compared for Sn.", "limits": "There is no silicon channel, gate metal or fixed charge, and the layer was put at the interface by hand. The potentials have no explicit long-range electrostatics. PET-MAD's energies favour large dipoles more than r²SCAN's do, so it probably exaggerates differences between layers. The slab's free faces can set its gap. The melt's height is fixed by an assumed volume for each oxide, which the added thickness mostly repeats.", "note": "This is one small glass. Its step scatters from glass to glass by 0.6 to 1.2 V, depending on the layer, so only the mean of many is a prediction. A state's shares are as the DFT code divides it among the atoms, and another division would give other shares.", "zero_of_the_shifts": "The blank only adds HfO₂ to HfO₂, which should shift nothing, yet its vacuum step lies 0.26 ± 0.05 V from that of the stack with no layer, for an unknown cause. So the zero of these shifts is unsure by about that much, and those from the blank were mostly more negative than the measured ones.", "threshold_shift_of_all_cells_V": {"mean": -0.332, "standard_error": 0.072, "cells": 120, "mean_from_the_stack_with_no_layer": -0.061}, "r2SCAN": {"vacuum_step_hafnia_less_silica_eV": -1.441, "slab_gap_eV": 2.884, "highest_filled_state_shares": {"Si": 0.0, "O": 0.96, "Hf": 0.04, "Lu": 0.0, "Sn": 0.0}, "lowest_empty_state_shares": {"Si": 0.01, "O": 0.57, "Hf": 0.13, "Lu": 0.07, "Sn": 0.22}, "threshold_shift_V": 0.049, "largest_force_left_eV_per_angstrom": 0.159, "dopants": {"Lu": {"effective_coordination_number": 4.55, "oxygen_bond_angstrom": 2.162, "share_of_its_oxygens_on_Si": 0.46, "share_of_its_oxygens_on_Hf": 0.5}, "Sn": {"effective_coordination_number": 4.8, "oxygen_bond_angstrom": 2.027, "share_of_its_oxygens_on_Si": 0.2, "share_of_its_oxygens_on_Hf": 0.6}}, "Si_O_Si_bridges": 41, "oxygens_on_one_Si": 14, "O_O_bonds": 0}, "structure_from_the_learned_potentials": {"cell_angstrom": [10.5, 10.5, 29.0], "elements": "Si O O O O O O O O O Si Si O Si O O O O O Si O O Si Si Si O O Si O O O O O Si Si Si Si O O O Si O Si O O Si O Si O O O O O O O Si Si O O Si O Si Si O O Si O O O O O Si Hf Hf O Hf Hf O O O Hf O Hf O O O O O O O O O O O Hf Hf O O O O O O O O O O O Hf O O O Hf O Hf Hf O Hf O O Hf O Hf Hf O O Hf O O Hf O O Hf Hf O Hf O O O Hf O Hf O O Hf O O Lu O O O Lu O Lu O O Lu Lu O O Lu O Sn O Sn O", "tags": "010010000000111110100001100110100011110101010110101010110010011000011110111212122212222222211122112221121221121212111212122211122111212111121221111111111111111111111", "positions_angstrom": [[1.001, 0.464, 6.26], [0.718, 9.21, 9.93], [0.733, 9.462, 5.634], [10.414, 1.648, 5.919], [3.915, 4.891, 12.109], [9.079, 9.995, 8.598], [3.467, 5.588, 7.473], [7.79, 6.24, 5.272], [2.524, 7.428, 5.647], [0.857, 7.606, 7.585], [3.625, 1.691, 6.724], [9.263, 5.832, 5.855], [2.413, 1.279, 19.462], [4.225, 8.116, 10.297], [2.707, 2.537, 11.804], [6.751, 4.062, 12.187], [7.069, 6.611, 11.727], [1.061, 4.887, 7.822], [1.019, 7.751, 12.031], [0.24, 6.236, 8.215], [2.949, 3.075, 7.211], [9.174, 3.035, 7.952], [0.988, 7.881, 5.983], [7.674, 5.123, 11.34], [2.774, 4.094, 11.326], [4.939, 6.402, 5.324], [7.831, 2.153, 5.894], [10.32, 1.363, 11.754], [0.282, 6.582, 9.784], [4.55, 7.909, 7.405], [5.126, 1.505, 10.476], [6.599, 3.22, 7.952], [0.977, 0.293, 7.866], [2.572, 4.368, 8.085], [3.53, 1.067, 18.282], [0.064, 10.443, 9.14], [10.467, 4.462, 12.529], [7.326, 9.01, 10.477], [10.41, 6.859, 5.263], [4.917, 8.192, 11.809], [3.802, 6.824, 6.44], [7.956, 2.354, 10.156], [9.294, 2.764, 6.328], [7.758, 4.841, 9.729], [5.089, 1.95, 6.056], [6.604, 8.145, 11.657], [2.844, 4.153, 9.674], [7.906, 3.385, 8.929], [9.187, 5.202, 11.892], [3.947, 0.714, 7.958], [2.767, 7.497, 10.16], [9.305, 6.053, 7.479], [0.036, 1.212, 10.154], [6.349, 5.993, 7.434], [1.333, 4.78, 11.75], [2.451, 1.429, 12.985], [7.565, 9.588, 8.928], [6.233, 4.165, 5.498], [5.165, 7.182, 14.467], [6.339, 5.727, 5.828], [6.504, 0.295, 8.702], [4.952, 0.511, 9.238], [1.178, 7.77, 10.463], [2.498, 0.951, 5.813], [7.126, 8.416, 7.909], [6.422, 2.822, 6.365], [9.533, 4.225, 5.603], [0.083, 5.208, 14.024], [5.402, 7.168, 9.659], [1.039, 0.642, 12.535], [4.325, 9.601, 9.767], [5.906, 7.376, 8.14], [1.414, 3.051, 19.161], [8.902, 8.249, 19.647], [7.18, 3.562, 16.565], [8.852, 6.859, 23.309], [6.137, 9.76, 17.676], [1.848, 8.113, 21.724], [4.264, 4.625, 15.547], [1.852, 0.138, 21.919], [3.601, 9.525, 22.208], [5.351, 8.113, 21.726], [6.26, 3.22, 18.249], [0.104, 5.709, 23.732], [3.601, 2.902, 23.679], [8.851, 5.386, 21.922], [0.101, 8.149, 23.681], [5.35, 2.862, 21.723], [7.097, 2.901, 23.678], [7.101, 8.151, 23.684], [3.602, 0.462, 23.733], [2.106, 2.139, 14.384], [0.035, 4.038, 20.165], [10.348, 6.802, 19.425], [3.602, 4.274, 22.208], [0.101, 9.524, 22.21], [7.212, 5.559, 14.724], [2.701, 6.658, 17.424], [0.102, 2.9, 23.677], [7.1, 0.462, 23.737], [1.852, 2.864, 21.723], [6.875, 8.952, 19.521], [9.487, 2.85, 15.35], [3.602, 5.711, 23.735], [0.183, 1.651, 18.145], [8.85, 8.113, 21.726], [5.353, 0.137, 21.918], [7.862, 1.811, 15.757], [1.875, 3.476, 17.198], [5.35, 5.388, 21.919], [2.198, 8.77, 18.783], [7.101, 9.524, 22.212], [5.288, 5.044, 18.405], [1.853, 6.858, 23.306], [3.485, 4.744, 17.288], [7.1, 1.216, 14.008], [9.359, 8.834, 16.251], [8.85, 0.137, 21.923], [4.298, 2.507, 18.016], [5.352, 1.609, 23.306], [2.549, 8.243, 14.789], [8.851, 1.609, 23.308], [5.351, 6.859, 23.308], [7.1, 5.712, 23.732], [2.519, 0.434, 17.127], [0.758, 10.266, 18.508], [6.894, 1.15, 17.481], [0.102, 0.461, 23.733], [1.852, 1.61, 23.306], [7.696, 6.531, 19.681], [3.886, 7.011, 20.044], [2.827, 8.665, 16.743], [7.1, 4.274, 22.208], [9.641, 4.588, 17.606], [0.102, 4.274, 22.207], [4.624, 10.477, 18.727], [5.802, 7.587, 17.554], [2.53, 4.768, 19.339], [9.06, 5.037, 19.323], [1.854, 5.388, 21.916], [5.72, 6.921, 19.439], [3.597, 8.152, 23.678], [8.85, 2.863, 21.724], [2.037, 6.85, 19.525], [7.402, 3.849, 19.714], [7.256, 9.165, 15.861], [5.212, 5.147, 13.725], [10.482, 9.504, 20.175], [8.896, 0.589, 12.087], [4.61, 9.484, 16.189], [9.016, 4.9, 15.65], [9.283, 0.296, 15.443], [4.424, 9.155, 13.976], [9.165, 9.558, 18.107], [10.163, 2.867, 12.371], [6.73, 1.966, 11.706], [0.843, 7.304, 13.9], [3.637, 0.357, 13.119], [8.626, 6.993, 16.554], [0.874, 2.029, 15.981], [0.789, 9.136, 16.676], [6.674, 7.166, 15.74], [6.855, 8.995, 13.041], [8.388, 10.076, 13.698], [9.593, 8.484, 14.201]]}, "structure_after_r2SCAN": {"cell_angstrom": [10.5, 10.5, 29.0], "elements": "Si O O O O O O O O O Si Si O Si O O O O O Si O O Si Si Si O O Si O O O O O Si Si Si Si O O O Si O Si O O Si O Si O O O O O O O Si Si O O Si O Si Si O O Si O O O O O Si Hf Hf O Hf Hf O O O Hf O Hf O O O O O O O O O O O Hf Hf O O O O O O O O O O O Hf O O O Hf O Hf Hf O Hf O O Hf O Hf Hf O O Hf O O Hf O O Hf Hf O Hf O O O Hf O Hf O O Hf O O Lu O O O Lu O Lu O O Lu Lu O O Lu O Sn O Sn O", "tags": "010010000000111110100001100110100011110101010110101010110010011000011110111212122212222222211122112221121221121212111212122211122111212111121221111111111111111111111", "positions_angstrom": [[1.001, 0.464, 6.26], [0.718, 9.194, 9.93], [0.733, 9.462, 5.634], [10.414, 1.648, 5.919], [3.984, 4.567, 12.074], [9.079, 9.995, 8.598], [3.467, 5.588, 7.473], [7.79, 6.24, 5.272], [2.524, 7.428, 5.647], [0.857, 7.606, 7.585], [3.625, 1.691, 6.724], [9.263, 5.832, 5.855], [2.071, 1.154, 19.026], [4.216, 8.096, 10.278], [2.589, 2.314, 11.558], [6.86, 4.0, 12.176], [7.104, 6.55, 11.717], [1.061, 4.887, 7.822], [0.999, 7.716, 12.018], [0.24, 6.236, 8.215], [2.949, 3.075, 7.211], [9.174, 3.035, 7.952], [0.988, 7.881, 5.983], [7.747, 5.084, 11.324], [2.776, 3.913, 11.272], [4.939, 6.402, 5.324], [7.831, 2.153, 5.894], [10.301, 1.302, 11.754], [0.27, 6.566, 9.785], [4.55, 7.909, 7.405], [5.132, 1.504, 10.468], [6.599, 3.22, 7.952], [0.977, 0.293, 7.866], [2.572, 4.368, 8.085], [3.35, 0.882, 18.035], [0.068, 10.423, 9.134], [10.499, 4.382, 12.52], [7.334, 8.971, 10.463], [10.41, 6.859, 5.263], [4.911, 8.086, 11.786], [3.802, 6.824, 6.44], [7.963, 2.345, 10.148], [9.294, 2.764, 6.328], [7.786, 4.839, 9.713], [5.089, 1.95, 6.056], [6.592, 8.069, 11.605], [2.847, 4.129, 9.652], [7.906, 3.385, 8.929], [9.267, 5.167, 11.843], [3.947, 0.714, 7.958], [2.759, 7.482, 10.138], [9.305, 6.053, 7.479], [0.056, 1.178, 10.167], [6.349, 5.993, 7.434], [1.396, 4.668, 11.787], [2.515, 1.241, 12.791], [7.565, 9.588, 8.928], [6.233, 4.165, 5.498], [5.23, 7.032, 14.393], [6.339, 5.727, 5.828], [6.504, 0.295, 8.702], [4.95, 0.502, 9.235], [1.173, 7.75, 10.454], [2.498, 0.951, 5.813], [7.126, 8.416, 7.909], [6.422, 2.822, 6.365], [9.533, 4.225, 5.603], [0.081, 5.08, 14.029], [5.41, 7.15, 9.655], [0.959, 0.556, 12.626], [4.348, 9.584, 9.77], [5.906, 7.376, 8.14], [0.918, 2.899, 18.439], [8.84, 7.905, 19.451], [7.301, 3.309, 16.633], [8.837, 6.313, 23.116], [6.038, 9.536, 17.701], [1.833, 7.567, 21.532], [4.416, 4.425, 15.423], [1.836, -0.408, 21.727], [3.586, 8.979, 22.016], [5.336, 7.567, 21.534], [6.18, 2.897, 18.17], [0.089, 5.163, 23.54], [3.586, 2.356, 23.487], [8.836, 4.84, 21.73], [0.086, 7.603, 23.489], [5.334, 2.316, 21.531], [7.082, 2.355, 23.486], [7.085, 7.605, 23.492], [3.587, -0.084, 23.54], [2.415, 1.999, 14.194], [-0.074, 3.606, 20.007], [10.262, 6.406, 19.286], [3.586, 3.728, 22.016], [0.086, 8.978, 22.018], [7.266, 5.357, 14.774], [2.703, 6.382, 17.164], [0.087, 2.354, 23.485], [7.085, -0.084, 23.545], [1.836, 2.318, 21.531], [6.864, 8.698, 19.506], [9.504, 2.628, 15.175], [3.587, 5.165, 23.543], [-0.061, 1.25, 17.573], [8.835, 7.567, 21.534], [5.338, -0.408, 21.726], [7.993, 1.535, 15.827], [1.809, 3.167, 16.626], [5.335, 4.842, 21.727], [2.173, 8.491, 18.593], [7.086, 8.978, 22.02], [5.181, 4.701, 18.313], [1.838, 6.312, 23.114], [3.409, 4.398, 17.047], [7.129, 1.047, 14.095], [9.292, 8.513, 16.161], [8.835, -0.409, 21.731], [4.181, 2.283, 17.756], [5.337, 1.063, 23.114], [2.612, 8.119, 14.626], [8.836, 1.063, 23.116], [5.335, 6.313, 23.116], [7.084, 5.166, 23.54], [2.447, 0.136, 16.839], [0.691, 9.98, 18.312], [6.831, 0.896, 17.472], [0.087, -0.085, 23.541], [1.837, 1.064, 23.114], [7.596, 6.188, 19.543], [3.729, 6.494, 19.93], [2.846, 8.384, 16.596], [7.084, 3.729, 22.016], [9.816, 4.107, 17.622], [0.087, 3.728, 22.015], [4.451, 10.332, 18.604], [5.668, 7.331, 17.572], [2.188, 4.483, 18.857], [8.978, 4.704, 19.29], [1.839, 4.842, 21.724], [5.593, 6.481, 19.402], [3.582, 7.606, 23.486], [8.835, 2.317, 21.532], [1.935, 6.52, 19.242], [7.312, 3.503, 19.654], [7.22, 8.887, 15.922], [5.317, 5.016, 13.621], [10.476, 9.072, 19.967], [8.872, 0.522, 12.061], [4.624, 9.271, 16.134], [9.065, 4.631, 15.66], [9.366, 0.017, 15.314], [4.496, 9.029, 13.912], [9.132, 9.306, 17.972], [10.149, 2.799, 12.365], [6.767, 1.891, 11.696], [0.849, 7.188, 13.874], [3.624, 0.087, 12.818], [8.605, 6.696, 16.698], [0.896, 1.558, 15.494], [0.746, 8.73, 16.501], [6.601, 6.903, 15.805], [6.813, 8.938, 12.984], [8.394, 9.919, 13.62], [9.468, 8.228, 14.093]]}, "run_times": ["melt and quench of 2 cells with the learned potential PET-MAD, 64 runs (165 atoms): 3,863 to 7,156 s each on 4 vCPUs (AMD EPYC).", "r²SCAN relaxation, 128 runs (165 atoms): 141 to 1,082 s each on 16 vCPUs (AMD EPYC, Intel Xeon).", "HSE06 single point, 4 runs (165 atoms): 471 to 678 s each on 16 vCPUs (AMD EPYC)."]}